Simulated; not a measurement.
{"formula": "C12H20N2O5", "space_group": "P-1", "property": "effective masses", "method": {"name": "r²SCAN+rVV10 without spin–orbit coupling or phonons, as the bare bands' conductivity masses, averaged over each edge's carriers at 300 K", "program": "The DFT code and BoltzTraP2 26.3.1"}, "notes": ["A carrier's mass is the harmonic mean over directions.", "The distance to the next band is the least at one k-point, among the states within 0.1 eV of the edge.", "A density-of-states mass gives the effective density of states at 300 K, and can lie under the conductivity mass where a band isn't parabolic.", "Values are capped at 50 mₑ. A heavier mass is only rough, and the interpolation's noise can make it far too light.", "Coordinates of k are in the reciprocal axes of the conventional cell."], "caution": "Some of these results are doubtful; see the notes after them.", "structure": {"cell": {"a": 4.797, "b": 11.391, "c": 11.389, "alpha": 82.84, "beta": 91.94, "gamma": 80.9}, "sites": [["C", "2i", 0.0096, 0.3804, 0.2352], ["C", "2i", -0.0136, 0.8569, 0.4611], ["C", "2i", 0.0518, 0.6178, 0.2886], ["C", "2i", 0.1288, 0.4485, 0.646], ["C", "2i", 0.1435, 0.5739, 0.6748], ["C", "2i", 0.1825, 0.4479, 0.1687], ["C", "2i", 0.2037, 0.5715, 0.1992], ["C", "2i", 0.2791, 0.8402, 0.9427], ["C", "2i", 0.2613, 0.8495, 0.074], ["C", "2i", 0.2997, 0.8297, 0.4945], ["C", "2i", 0.3679, 0.7518, 0.6134], ["C", "2i", 0.4493, 0.7446, 0.1495], ["H", "2i", -0.0012, 0.709, 0.7854], ["H", "2i", 0.1031, 0.2264, 0.5319], ["H", "2i", 0.0409, 0.8547, 0.0979], ["H", "2i", 0.0564, 0.7087, 0.3063], ["H", "2i", 0.1221, 0.0861, 0.4781], ["H", "2i", 0.1609, 0.9208, 0.89], ["H", "2i", 0.1861, 0.7631, 0.9216], ["H", "2i", 0.2537, 0.0491, 0.675], ["H", "2i", 0.2475, 0.7913, 0.6822], ["H", "2i", 0.3326, 0.9319, 0.0938], ["H", "2i", 0.2388, 0.9917, 0.3002], ["H", "2i", 0.3327, 0.2565, 0.875], ["H", "2i", 0.3839, 0.9125, 0.4998], ["H", "2i", 0.4154, 0.585, 0.5466], ["H", "2i", 0.4117, 0.7842, 0.4266], ["H", "2i", 0.4084, 0.2536, 0.3612], ["H", "2i", 0.4429, 0.7558, 0.2431], ["H", "2i", 0.3685, 0.2601, 0.0891], ["H", "2i", 0.4731, 0.583, 0.0699], ["H", "2i", 0.3955, 0.0822, 0.2196], ["O", "2i", -0.0525, 0.9156, 0.3417], ["O", "2i", 0.279, 0.4107, 0.5672], ["O", "2i", 0.3253, 0.4108, 0.086], ["O", "2i", 0.5657, 0.8269, 0.9087], ["O", "2i", 0.4105, 0.028, 0.2945], ["N", "2i", 0.3124, 0.6309, 0.6083], ["N", "2i", 0.3798, 0.6276, 0.1343]], "relaxed_in": "r²SCAN+rVV10", "starting_structure": "a measured one from the Crystallography Open Database"}, "values": {"electron_mass_mₑ": 4.6, "electron_masses_by_direction_mₑ": {"at 14° from c": 1.7, "at 16° from a": 19, "normal to the ac plane": "over 50"}, "electron_density_of_states_mass_mₑ": 8.7, "effective_density_of_conduction_states_at_300_K_per_cm3": 6.5e+20, "conduction_bottom_at": "near k = (0.29, 0.63, 0.18)", "distance_to_the_next_conduction_band_eV": 0.13, "hole_mass_mₑ": 19, "hole_masses_by_direction_mₑ": {"at 27° from a": 8.6, "at 6° from [101]": 28, "normal to the ac plane": "over 50"}, "hole_density_of_states_mass_mₑ": 13, "effective_density_of_valence_states_at_300_K_per_cm3": 1.2e+21, "valence_top_at": "near k = (0.31, 0.33, −0.4)", "distance_to_the_next_valence_band_eV": 0.0}, "ground_state": {"method": "r²SCAN+rVV10", "program": "dft", "energy_above_hull_meV_per_atom": 154, "magnetic_order": "none"}, "notes_on_the_results": {"notes": ["Electrons, whose edge lies at a point near k = (0.29, 0.63, 0.18): 1.68 mₑ at 14° from c, 18.9 at 16° from a and 140 normal to the ac plane, with a harmonic mean of 4.57. Their density-of-states mass, with all bands and valleys, is 8.74 mₑ. At the edge's own wavevector, the next band lies 0.38 eV higher. Among the states within 0.1 eV of the edge, that vertical distance falls to about 0.13 eV.", "Holes, whose edge lies at a point near k = (0.31, 0.33, −0.4): 8.59 mₑ at 27° from a, 27.6 at 6° from [101] and 280 normal to the ac plane, with a harmonic mean of 19.2. Their density-of-states mass, with all bands and valleys, is 13.3 mₑ. At the edge's own wavevector, the next band lies 0.06 eV lower. Among the states within 0.1 eV of the edge, that vertical distance falls to zero.", "A check of the slopes at some points suggests that the interpolation makes the holes about 10% too heavy.", "The remaining notes are on the crystal's structure and ground state.", "The crystal's relaxation moved far from the starting structure.", "Its volume ends 9% smaller than in the measured structure from which it began. The calculation leaves out thermal and zero-point expansion.", "In our tests on crystals of molecules, so narrow a gap in r²SCAN+rVV10 was typically 25 to 40% narrower than HSE06's, which may itself be too narrow."], "on_the_method": {"known_error": "We have no test on crystals of molecules or on bands as narrow as its electrons' and holes', whose masses depend strongly on the functional, and whose real carriers often hop as small polarons."}}, "run_times": {"this_property": ["r²SCAN+rVV10 single point with band energies, 6 runs (78 atoms, 16 k-points): from 14 s (bands at 2 k-points) to 1.9 min (bands at 302 k-points) on 16 vCPUs (Intel Xeon), summing to 6.7 min.", "BoltzTraP2, band interpolation and Boltzmann transport (78 atoms, 4 bands, 585 irreducible k-points): 4 s on 4 vCPUs (AMD EPYC).", "Together these used 1.8 vCPU-hours."]}}